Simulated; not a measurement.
{"formula": "MoO3", "space_group": "Pnma", "property": "relaxed structure and ground state", "method": {"name": "PBEsol", "program": "dft", "in_general": "The crystal is relaxed with density functional theory in a plane-wave PAW code, using PBEsol, a GGA functional, with spin. DFT starts from a learned potential's guess (PET-MAD or PET-OMat) where that lies near the starting structure, and from the starting structure too where the guess goes far. A few collinear magnetic orders are tried wherever a moment survives, and the relaxation keeps the starting symmetry unless such an order lowers it. All this is at 0 K, for perfectly ordered crystals, without zero-point energy, spin–orbit coupling, a Hubbard U or long-range dispersion forces."}, "values": {"volume_Å3_per_atom": 13.82, "density_g_per_cm3": 4.32, "formation_energy_eV_per_atom": -1.938, "band_gap_eV": 1.72, "least_direct_gap_eV": 2.6, "magnetic_order": "none"}, "structure": {"cell": {"a": 15.549, "b": 3.676, "c": 3.868}, "sites": [["Mo", "4c", 0.094, 0.25, 0.068], ["O", "4c", 0.0794, 0.25, 0.5192], ["O", "4c", 0.2011, 0.25, 0.0302], ["O", "4c", 0.4405, 0.25, 0.4979]], "relaxed_in": "PBEsol", "starting_structure": "a measured one from the Crystallography Open Database", "before_relaxation": {"space_group": "Pnma", "cell": {"a": 13.86, "b": 3.697, "c": 3.962}, "sites": [["Mo", "4c", 0.1013, 0.25, 0.085], ["O", "4c", 0.0881, 0.25, 0.5211], ["O", "4c", 0.2212, 0.25, 0.0348], ["O", "4c", 0.4361, 0.25, 0.5019]]}}, "measured": ["Measured at an unlisted temperature: a = 13.860 Å, b = 3.697 Å and c = 3.962 Å (Sitepu, Powder Diffraction, 2009; COD 9014987). The relaxed volume is 8.9% larger. In the measured cell, the relaxed fractional coordinates put every atom within 0.28 Å of its measured place."], "notes_on_the_results": {"notes": ["Relaxed MoO₃: space group Pnma, 16 atoms in the primitive cell, 13.82 Å³ per atom, 4.32 g/cm³", "Neighbours: Mo has 6 O (5 at 1.67 to 2.13 and 1 at 2.40 Å) [MoO₆ octahedron, uneven bonds, angles 73 to 105°]. O1 has 2 Mo at 1.76 and 2.13 Å (167° apart). O2 has 1 Mo at 1.67 Å. O3 has 3 Mo (2 at 1.93 and 1 at 2.40 Å, the nearest two 144° apart). The shortest Mo–Mo distance is 3.49 Å.", "The strongest bonds, judged by their lengths, form layers, and the shortest contact between those is O–O at 3.07 Å.", "Formation energy: −1.938 eV per atom, from bcc Mo (space group Im-3m) and O₂ molecules.", "Magnetism: no moments survive from a start with parallel spins.", "Band gap (PBEsol): 1.72 eV, indirect, from the zone-boundary point k = (0, 0.5, 0.5) to Γ. The least direct gap is 2.60 eV, at Γ. Here k is in the reciprocal axes of the conventional cell."]}, "run_times": {"this_calculation": ["PBEsol single point (16 atoms, 50 k-points, spin-polarised): 9 s on 4 vCPUs (AMD EPYC).", "PBEsol relaxation, 2 runs (16 atoms): 7 s (36 k-points, 2 steps) and 1.9 min (50 k-points, 23 steps) on 4 vCPUs (AMD EPYC).", "PBEsol relaxation (16 atoms, 180 k-points, 2 steps): 5 s on 16 vCPUs (AMD EPYC).", "PBEsol single point with band energies, 3 runs (16 atoms, 36 k-points): from 4 s (bands at 15 k-points) to 11 s (bands at 71 k-points) on 4 vCPUs (AMD EPYC), summing to 21 s.", "Together these used 11 vCPU-minutes."]}}